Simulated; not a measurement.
{"formula": "CdAl4P4Se", "space_group": "R3m", "property": "effective masses", "method": {"name": "r²SCAN without spin–orbit coupling or phonons, as the bare bands' conductivity masses, averaged over each edge's carriers at 300 K", "program": "The DFT code and BoltzTraP2 26.3.1", "known_error": "In our tests against HSE06 with spin–orbit coupling, r²SCAN's mean masses were 8% off for the electrons of 12 semiconductors and 13% off for the holes of nine, which were mostly too light."}, "notes": ["A carrier's mass is the harmonic mean over directions.", "The distance to the next band is the least at one k-point, among the states within 0.1 eV of the edge.", "Spin–orbit coupling splits a degenerate valence top, and can make the holes' density-of-states mass lighter.", "Coordinates of k are in the reciprocal axes of the conventional cell.", "The remaining notes are on the crystal's structure and ground state.", "The gap in r²SCAN is typically 20 to 30% too narrow, by our tests."], "values": {"electron_mass_mₑ": 0.38, "electron_masses_by_direction_mₑ": {"in the ab plane": 0.33, "along c": 0.52}, "electron_density_of_states_mass_mₑ": 0.87, "effective_density_of_conduction_states_at_300_K_per_cm3": 2e+19, "conduction_bottom_at": "zone-boundary point k = (0, 0.5, 1)", "distance_to_the_next_conduction_band_eV": 0.5, "hole_mass_mₑ": 1.2, "hole_masses_by_direction_mₑ": {"in the ab plane": 0.81, "along c": 14}, "hole_density_of_states_mass_mₑ": 2.2, "effective_density_of_valence_states_at_300_K_per_cm3": 8.2e+19, "valence_top_at": "Γ", "distance_to_the_next_valence_band_eV": 0.0}, "structure": {"cell": {"a": 3.923, "c": 49.153}, "sites": [["Cd", "3a", 0, 0, 0], ["Al", "3a", 0, 0, 0.1938], ["Al", "3a", 0, 0, 0.3992], ["Al", "3a", 0, 0, 0.5909], ["Al", "3a", 0, 0, 0.7965], ["P", "3a", 0, 0, 0.0507], ["P", "3a", 0, 0, 0.2423], ["P", "3a", 0, 0, 0.4477], ["P", "3a", 0, 0, 0.845], ["Se", "3a", 0, 0, 0.6396]], "relaxed_in": "r²SCAN", "starting_structure": "a calculated one, made by putting other elements into a structure from the Materials Project or the Crystallography Open Database and relaxing it with the learned potential PET-OMat"}, "ground_state": {"method": "r²SCAN", "program": "dft", "energy_above_hull_meV_per_atom": 32, "magnetic_order": "none"}, "notes_on_the_results": {"notes": ["Two bands meet at the valence top."]}, "run_times": {"this_property": ["r²SCAN single point with band energies (10 atoms, 49 k-points, bands at 32 k-points): 8 s on 4 vCPUs (AMD EPYC).", "r²SCAN single point with band energies, 5 runs (10 atoms, 49 k-points): from 9 s (bands at 320 k-points) to 12 s (bands at 256 k-points) on 16 vCPUs (AMD EPYC), summing to 52 s.", "BoltzTraP2, band interpolation and Boltzmann transport (10 atoms, 6 bands, 652 irreducible k-points): 19 s on 4 vCPUs (AMD EPYC).", "Together these used 16 vCPU-minutes."]}}